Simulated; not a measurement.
{"formula": "Fe2CoRh6", "space_group": "Fmmm", "property": "relaxed structure and formation energy", "method": {"name": "r²SCAN", "program": "dft", "known_error": "On magnetic metals in our tests, it missed measured formation enthalpies by 0.08 eV per atom and volumes by 2% on average. Its competing phases and elements may have used any of our builds. Put on one zero, their energies agreed within 0.13 meV per atom in nine of ten, but about one magnetic run in fifty ended in another state."}, "notes": ["A learned potential took the relaxation's first steps, and DFT finished it. No distortion of lower symmetry was looked for, except any that an order of spins or orbitals brings, so the crystal may be unstable against one.", "The hull is built from a list of measured and predicted phases of these elements, in the same method. Most of those were relaxed by a learned potential and then loosely by DFT, which in a few left the potential's cell as it was.", "In our tests the cohesive energies of 22 transition metals missed by 0.4 eV per atom on average, and a compound carries its elements' errors in proportion.", "The states at the Fermi level are averaged over about 0.1 eV.", "A label such as Rh1 counts that element's sites, in the structure's order.", "The formation energy is relative to ferromagnetic bcc Fe, ferromagnetic fcc Co (lower in r²SCAN than its usual form) and fcc Rh.", "Our list of phases has no other structure of this formula, so none was compared.", "r²SCAN puts the magnetic metals Cr, Fe and Co too low in energy beside many of their compounds, so one that has been made can seem unstable, most of all where that element is among its competing phases. In our tests, the formation energies of CoSb, Co₂P, Zr₂Co, HfCo₂, FeGe, FeSi and Cr₃Si lay about 0.1 to 0.2 eV per atom above measured ones, but those of Pt's alloys with Cr or Fe (CrPt₃, FePt, FePt₃ and Fe₃Pt) lay about as far below.", "r²SCAN can give a metal moments that are too large, or that the real one lacks, and can choose the wrong order."], "structure": {"cell": {"a": 3.805, "b": 11.024, "c": 11.367}, "sites": [["Fe", "8i", 0, 0, 0.3405], ["Co", "4a", 0, 0, 0], ["Rh", "8h", 0, 0.3358, 0], ["Rh", "16m", 0, 0.1608, 0.1672]], "relaxed_in": "r²SCAN", "before_relaxation": {"source": "a calculated one from the Alexandria database", "space_group": "Fmmm", "cell": {"a": 3.82, "b": 10.964, "c": 11.491}, "sites": [["Fe", "8i", 0, 0, 0.3391], ["Co", "4a", 0, 0, 0], ["Rh", "8h", 0, 0.3378, 0], ["Rh", "16m", 0, 0.1597, 0.1672]]}}, "values": {"formation_energy_eV_per_atom": -0.04, "energy_above_hull_meV_per_atom": 73, "cohesive_energy_eV_per_atom": 5.23, "band_gap_eV": 0.0, "states_at_fermi_level_per_eV_per_atom": 1.16, "unenhanced_sommerfeld_coefficient_mJ_per_K2_per_mol_of_atoms": 2.74, "density_g_per_cm3": 10.98, "volume_Å3_per_atom": 13.25, "magnetic_order": "antiferromagnetic", "kind_of_order_is_decided_in_this_method": true, "net_moment_μB_per_formula_unit": 0.0, "dimensions_of_bonding": 3, "is_polar": false, "nearest_neighbours_Å": {"Fe–Rh": 2.56, "Co–Rh": 2.6}, "neighbours": {"Fe": "8 Rh (2 at 2.56, 4 at 2.60 and 2 at 2.65 Å), 2 Co at 2.63 Å and 2 Fe at 2.80 Å [cuboctahedron]", "Co": "8 Rh (4 at 2.60 and 4 at 2.63 Å) and 4 Fe at 2.63 Å [cuboctahedron]", "Rh1": "2 Fe at 2.56 Å, 2 Co at 2.63 Å and 8 Rh (2 at 2.68, 4 at 2.69 and 2 at 2.71 Å) [cuboctahedron]", "Rh2": "1 Co at 2.60 Å, 3 Fe (2 at 2.60 and 1 at 2.65 Å) and 8 Rh at 2.68 to 2.74 Å [cuboctahedron]"}, "shortest_distances_of_other_pairs_Å": {"Co–Co": 3.81}, "lowest_mixture_of_other_formulas": [{"formula": "FeRh7", "space_group": "Fm-3m", "share_of_atoms": 0.466, "formation_energy_eV_per_atom": -0.065, "structure_is_from": "Alexandria"}, {"formula": "FeRh", "space_group": "Pm-3m", "share_of_atoms": 0.328, "formation_energy_eV_per_atom": -0.235, "structure_is_from": "the Materials Project"}, {"formula": "Co7Rh6", "space_group": "R-3m", "share_of_atoms": 0.206, "formation_energy_eV_per_atom": -0.029, "structure_is_from": "our own calculations"}], "energy_above_that_mixture_meV_per_atom": 73}, "run_times": {"relaxation_and_ground_state": ["The learned potential PET-OMat, first guess at the structure, which DFT may not use (9 atoms): 7 s on 4 vCPUs (AMD EPYC).", "r²SCAN single point, 7 runs (9 atoms): from 13 s (324 k-points, light settings) to 37 s (324 k-points, spin-polarised, light settings) on 4 vCPUs (AMD EPYC), summing to 2.8 min.", "r²SCAN single point, 11 runs (spin-polarised): from 11 s to 61 s (both of those: 18 atoms, 162 k-points, light settings) on 16 vCPUs, summing to 4.7 min.", "r²SCAN relaxation, 7 runs (spin-polarised): from 20 s (9 atoms, 375 k-points, 5 steps) to 59 s (18 atoms, 180 k-points, 6 steps) on 16 vCPUs, summing to 3.6 min.", "r²SCAN single point with band energies (18 atoms, 432 k-points, bands at 168 k-points, spin-polarised): 76 s on 16 vCPUs (AMD EPYC).", "Together these used 2.7 vCPU-hours."]}}